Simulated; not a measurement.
{"material": "amorphous As₃₆Ge₅Se₅₉", "nominal_atomic_percent": {"As": 36.0, "Ge": 5.0, "Se": 59.0}, "how_its_cells_were_made": "A learned potential (a NEP) cooled 6 melts of about 100 atoms (starting temperature 1200 K) at 0.7 K/ps, under 0.3 GPa, and another, PET-MAD, annealed them. VASP, in r²SCAN+rVV10 without spin, then relaxed each glass's atoms and volume at 0 K. The melts were cooled under a load, which was chosen to bring six trial glasses near their measured densities. So fast a quench leaves more disorder than a real glass has, and the composition may really crystallise or unmix.", "cell": "Number 1 of 6. One cell's values scatter about the glass's.", "atoms_in_the_cell": {"As": 36, "Ge": 5, "Se": 59}, "structure": {"method": "A learned potential's quench, last relaxed in r²SCAN+rVV10 by our DFT code.", "cubic_cell_side_angstrom": 14.312, "positions_angstrom": {"As": [[10.97, 8.91, 9.1], [10.23, 4.97, 6.13], [10.4, 7.49, 12.57], [14.18, 6.75, 11.94], [12.89, 14.16, 7.13], [8.09, 6.33, 0.98], [12.32, 12.15, 3.82], [1.95, 5.09, 9.81], [3.94, 8.85, 9.54], [6.76, 5.16, 13.45], [7.47, 1.4, 13.41], [11.18, 5.73, 2.46], [7.07, 4.83, 7.34], [1.14, 6.87, 3.24], [8.95, 12.22, 4.4], [0.45, 9.96, 10.39], [1.0, 3.27, 3.29], [3.13, 0.91, 1.51], [5.79, 9.44, 3.64], [5.6, 13.64, 8.81], [7.73, 11.07, 0.97], [5.97, 8.67, 12.81], [9.74, 14.04, 0.42], [13.8, 13.45, 10.46], [9.44, 1.42, 3.61], [13.38, 14.3, 13.8], [10.54, 12.35, 10.07], [11.07, 5.07, 9.84], [13.71, 4.8, 7.4], [7.47, 0.19, 2.61], [7.04, 6.96, 6.03], [4.07, 2.62, 7.97], [1.62, 0.3, 4.74], [10.78, 1.54, 9.92], [0.43, 7.94, 6.9], [1.12, 12.01, 11.63]], "Ge": [[5.73, 12.76, 5.29], [4.65, 0.17, 12.35], [13.63, 6.86, 0.06], [4.7, 6.58, 1.82], [14.27, 9.8, 4.29]], "Se": [[6.71, 13.45, 12.94], [8.33, 3.58, 5.72], [9.53, 4.43, 1.26], [4.07, 13.14, 6.96], [5.12, 9.52, 7.53], [6.67, 5.82, 2.84], [4.87, 11.66, 3.37], [2.29, 10.45, 8.85], [2.09, 8.81, 4.37], [13.47, 6.85, 8.71], [1.91, 13.46, 2.63], [8.99, 14.23, 9.73], [11.68, 1.86, 7.69], [6.56, 1.96, 1.28], [3.96, 3.8, 10.09], [6.15, 0.68, 4.57], [11.43, 5.28, 12.23], [13.89, 1.56, 4.36], [0.48, 3.36, 8.95], [11.77, 9.11, 11.39], [9.57, 6.91, 9.41], [1.18, 7.96, 1.07], [3.2, 5.64, 3.38], [9.12, 10.55, 9.24], [5.52, 2.37, 12.31], [6.98, 8.2, 8.11], [10.07, 11.68, 0.94], [8.04, 9.47, 2.76], [11.12, 0.13, 12.87], [10.71, 10.65, 4.84], [13.8, 11.92, 13.39], [4.46, 5.45, 14.08], [1.32, 2.47, 1.03], [12.89, 8.17, 5.32], [14.19, 11.88, 5.41], [1.38, 5.78, 6.37], [4.89, 4.35, 6.47], [9.33, 7.12, 5.34], [13.11, 4.85, 1.26], [6.22, 1.62, 8.36], [7.52, 11.56, 6.25], [0.6, 14.07, 8.46], [14.27, 1.06, 11.85], [11.74, 4.29, 4.34], [4.56, 8.94, 1.61], [11.61, 8.17, 0.27], [5.38, 10.17, 11.01], [9.26, 3.42, 9.87], [11.13, 0.87, 1.98], [2.96, 2.29, 4.31], [8.07, 9.84, 13.22], [6.9, 6.76, 11.66], [3.7, 13.83, 10.27], [1.38, 4.9, 12.17], [2.86, 13.88, 13.79], [1.55, 8.57, 12.0], [13.36, 10.55, 2.27], [9.89, 14.19, 5.4], [11.57, 12.28, 7.88]]}}, "density": {"method": "The volume that VASP's r²SCAN+rVV10 gave after the learned potential's quench.", "known_error": "It was about 4% under the measured density in 32 chalcogenide glasses and films.", "g_per_cm3": 4.37}, "thermal_conductivity": {"method": "Calculated by the harmonic theory of Allen and Feldman, in r²SCAN+rVV10 without spin, by our plane-wave PAW DFT code. That relaxed the cell's atoms again at its volume, to 0.003 eV/Å, and found its force constants by perturbation theory, at 300 eV and Γ. They were interpolated to 4×4×4 wavevectors, with the long-ranged forces of the Born charges. A mode's diffusivity sums its couplings to the others by the heat flux, and we gave that sum's delta function a Gaussian's standard deviation of 0.39 meV, which is four spacings of the lower half of the modes. The modes have Bose–Einstein statistics, and the structure is frozen at every temperature. Anharmonicity, the long free paths of sound waves, any electrons' heat and a film's interfaces are left out.", "known_error": "It usually reads low, and it failed its check on changes. For about 35 chalcogenide glasses and films at room temperature, it gave a median of about 0.75 of the measured value, and 0.6 to 1.15 for eight in ten. Most bulk selenides read about 0.7, as did Ge₂Sb₂Te₅, the best-measured film, while one laboratory's films and two Te-rich glasses mostly read high. It followed the changes among bulk Ge–Ga–Se glasses, but among like tellurides it did worse than assuming none. Other temperatures are unchecked, and many such glasses soften or crystallise below 600 K.", "at_300_k_w_per_m_k": 0.156, "along_x_y_and_z_at_300_k_w_per_m_k": [0.158, 0.149, 0.161], "by_temperature_w_per_m_k": {"100 K": 0.137, "150 K": 0.148, "200 K": 0.152, "250 K": 0.155, "300 K": 0.156, "400 K": 0.157, "500 K": 0.158, "600 K": 0.158}}, "dielectric_response": {"method": "Perturbation theory in r²SCAN+rVV10 by our DFT code, on one shifted k-point, with the ions' part from the harmonic modes at Γ. One soft mode can dominate that part in a cell.", "known_error": "These weren't checked against measurements, and defect levels in a quenched cell's gap can inflate them. In 99 chalcogenide cells the electronic constant was a median 6% above that of a method in VASP, and the static one 9%.", "electronic_dielectric_constant": 7.58, "static_dielectric_constant": 9.87, "mean_born_charges_e": {"As": 1.57, "Ge": 2.51, "Se": -1.17}}, "run_times": ["r²SCAN+rVV10 relaxation, perturbation theory with a field and Allen–Feldman sums in our DFT code (100 atoms): 974 s on 16 vCPUs (AMD EPYC)."]}